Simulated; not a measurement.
{"formula": "BaGaPaO5", "space_group": "C2/c", "property": "band gap", "method": {"name": "HSE06, without phonons or spin–orbit coupling, but for the values that name the coupling", "program": "dft", "known_error": "In our three tests on gaps that end in an empty f level, HSE06 without spin–orbit coupling lay 0 to 1.1 eV above the measured optical gap."}, "notes": ["The change that spin–orbit coupling makes to the gap is from HSE06 made self-consistent with it.", "Coordinates of k are in the reciprocal axes of the conventional cell.", "The remaining notes are on the crystal's structure and ground state.", "Few compounds of Pa have been made, so a missing competing phase is likelier than usual."], "values": {"band_gap_eV": 5.29, "gap_type": "indirect", "valence_top_at": "zone-boundary point k = (0, 1, 0)", "conduction_bottom_at": "zone-boundary point k = (0.5, 0.5, 0)", "least_direct_gap_eV": 5.32, "least_direct_gap_at": "zone-boundary point k = (0, 1, 0)", "band_gap_with_spin_orbit_eV": 5.01, "gap_type_with_spin_orbit": "indirect, but nearly direct", "least_direct_gap_with_spin_orbit_eV": 5.03}, "structure": {"cell": {"a": 7.31, "b": 9.894, "c": 7.99, "beta": 112.86}, "sites": [["Ba", "4e", 0, 0.3369, 0.25], ["Ga", "4e", 0, 0.6856, 0.25], ["Pa", "4a", 0, 0, 0], ["O", "4e", 0, 0.0746, 0.25], ["O", "8f", 0.095, 0.2045, 0.6121], ["O", "8f", 0.1911, 0.4323, 0.9035]], "relaxed_in": "r²SCAN", "starting_structure": "a calculated one from the Alexandria database"}, "ground_state": {"method": "r²SCAN", "program": "dft", "energy_above_hull_meV_per_atom": 36, "band_gap_eV": 3.7, "band_gap_with_spin_orbit_eV": 3.42, "magnetic_order": "none"}, "run_times": {"this_property": ["HSE06 single point with band energies, 2 runs (16 atoms): 32 s (18 k-points, bands at 2 k-points) and 71 s (3×3×3 k-mesh, bands at 5 k-points) on 16 vCPUs (AMD EPYC).", "HSE06+SOC single point with band energies (16 atoms, 18 k-points, bands at 2 k-points): 4.2 min on 16 vCPUs (AMD EPYC).", "Together these used 94 vCPU-minutes."]}}